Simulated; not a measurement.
{"formula": "SbO2F", "space_group": "Cc", "property": "lattice thermal conductivity", "of": {"temperature_K": 600}, "method": {"name": "the phonons' Boltzmann equation with three-phonon, four-phonon and isotope scattering, and wave-like tunnelling between branches, on forces from r²SCAN", "program": "The DFT code, phono3py 4.13 and FourPhonon 1.3, with our own scripts for the force constants", "known_error": "In our test of r²SCAN near 300 K on 7 crystals with such strongly damped phonons, it was typically a factor of 1.4 from the measured value, and mostly too low."}, "notes": ["The crystal is taken as perfectly ordered, and any mixing of its elements on one kind of site, as in a solid solution, would usually lower the conductivity, and greatly if their masses differ widely.", "The conductivity is a mean over directions, for the perfect lattice as it is at 0 K, whether or not that survives to this temperature.", "The force constants were fitted to the forces in 178 randomly displaced supercells, with Born charges found by perturbation theory with r²SCAN.", "The strongest bonds set the cubic forces' share, which says little of a loosely held atom.", "The carriers' medians are weighted by the heat that each mode carries, and that of the free path needn't be the product of the other two. These medians follow whichever modes still carry the heat, so more scattering can raise them.", "Branches are counted from the lowest at each wavevector.", "The phonons' mesh has 1,386 wavevectors, and a listed mode's share of the heat is that of all its equivalent wavevectors together. The modes nearest Γ also stand for the longer waves that the mesh misses, so their shares, and those of the lowest frequencies, depend on the mesh.", "Tunnelling between branches is in the conductivity, and is left out of the shares of the heat and of the medians.", "An element's sites are numbered in the order in which the structure lists them.", "Wavevectors q are in the reciprocal axes of the conventional cell.", "The values leave out spin–orbit coupling.", "The remaining notes are on the crystal's structure and ground state.", "The gap in r²SCAN is typically 20 to 30% too narrow, by our tests."], "caution": "Some of these results are doubtful; see the notes after them.", "values": {"conductivity_W_per_m_K": 6.1, "conductivity_by_axis_W_per_m_K": {"a": 6.5, "b": 4.7, "c": 5.5}, "principal_conductivities_W_per_m_K": [4.7, 5.2, 8.5], "isotopically_pure_conductivity_W_per_m_K": 6.1, "conductivity_in_100_nm_grains_W_per_m_K": 4.8, "conductivity_by_axis_within_one_100_nm_grain_W_per_m_K": {"a": 5.1, "b": 3.7, "c": 4.3}, "frequency_below_which_heat_is_carried_in_100_nm_grains_cm-1": {"50%": 89, "90%": 172}, "percent_of_heat_by_the_lowest_three_branches_in_100_nm_grains": 89, "lattice_thermal_diffusivity_mm2_per_s": 2.0, "isochoric_heat_capacity_MJ_per_m3_K": 3.04, "heat_carriers": {"median_free_path_nm": 17, "median_speed_km_per_s": 3.9, "median_lifetime_ps": 4.0, "percent_of_heat_capacity_that_carries_half_the_heat": 1.5}, "frequency_below_which_heat_is_carried_cm-1": {"50%": 77, "90%": 144}, "percent_of_heat_by_frequency_cm-1": {"0 to 25": 6, "25 to 50": 19, "50 to 75": 23, "75 to 100": 21, "100 to 125": 15, "125 to 150": 7, "150 to 175": 2, "175 to 200": 1, "200 to 225": 1, "225 to 250": 1, "over 250": 5}, "percent_of_heat_by_branch": {"1": 33, "2": 33, "3": 26, "4": 1, "5": 0, "6": 0, "7 to 24": 7}, "modes_that_carry_the_most_heat": [{"branch": 3, "at": "q = (0, 0, 1/9)", "equivalent_wavevectors": 2, "frequency_cm-1": 50, "speed_km_per_s": 6.5, "lifetime_ps": 22, "percent_of_heat": 1.8}, {"branch": 1, "at": "q = (1/7, 0, −1/9)", "equivalent_wavevectors": 2, "frequency_cm-1": 20, "speed_km_per_s": 3.6, "lifetime_ps": 59, "percent_of_heat": 1.6}, {"branch": 3, "at": "q = (1/7, 1/11, 0)", "equivalent_wavevectors": 4, "frequency_cm-1": 52, "speed_km_per_s": 7.0, "lifetime_ps": 9.3, "percent_of_heat": 1.5}, {"branch": 2, "at": "q = (1/7, 1/11, −1/9)", "equivalent_wavevectors": 4, "frequency_cm-1": 25, "speed_km_per_s": 3.3, "lifetime_ps": 38, "percent_of_heat": 1.4}, {"branch": 2, "at": "q = (1/7, 1/11, 0)", "equivalent_wavevectors": 4, "frequency_cm-1": 35, "speed_km_per_s": 5.0, "lifetime_ps": 16, "percent_of_heat": 1.3}, {"branch": 2, "at": "q = (1/7, 0, 0)", "equivalent_wavevectors": 2, "frequency_cm-1": 18, "speed_km_per_s": 2.9, "lifetime_ps": 79, "percent_of_heat": 1.3}, {"branch": 1, "at": "q = (1/7, 1/11, 0)", "equivalent_wavevectors": 4, "frequency_cm-1": 31, "speed_km_per_s": 4.9, "lifetime_ps": 16, "percent_of_heat": 1.2}, {"branch": 1, "at": "q = (0, 1/11, 0)", "equivalent_wavevectors": 2, "frequency_cm-1": 15, "speed_km_per_s": 2.6, "lifetime_ps": 100, "percent_of_heat": 1.1}], "heat_capacity_weighted_anharmonic_linewidth_percent_of_frequency": 4.3, "cubic_forces_at_classical_thermal_displacements_percent_of_harmonic": 20, "four_phonon_percent_of_heat_carrying_phonons_scattering": 9, "tunnelling_percent_of_conductivity": 8}, "structure": {"cell": {"a": 8.618, "b": 5.17, "c": 5.468, "beta": 124.58}, "sites": [["Sb", "4a", 0, 0.2185, 0], ["O", "4a", 0.0665, 0.0781, 0.7489], ["O", "4a", 0.2403, 0.3804, 0.2622], ["F", "4a", 0.4315, 0.0559, 0.7495]], "relaxed_in": "r²SCAN", "starting_structure": "a calculated one from the Materials Project"}, "ground_state": {"method": "r²SCAN", "program": "dft", "energy_above_hull_meV_per_atom": 24, "magnetic_order": "none"}, "notes_on_the_results": {"notes": ["The direction of the lowest principal value lies along b.", "The conductivity would be 9% higher without four-phonon scattering, and unchanged in the relaxation-time approximation.", "Our own correction for the longest sound waves, which phono3py's mesh samples poorly, gives 9% of the conductivity.", "The grains' walls are taken to scatter every phonon. The conductivity in grains includes 0.48 W/(m K) of tunnelling, which was calculated again with the walls' scattering added to the modes' widths. The values by axis within one grain include tunnelling.", "Tunnelling isn't calculated again for the mean values without four-phonon scattering and with one isotope of each element, but is held at 0.48 W/(m K).", "By the fitted force constants, the lowest optical mode at Γ is 168 cm⁻¹, moving the atoms mostly along c, with 59% of its kinetic energy on O (43% on O2 and 16% on O1), 29% on F and 12% on Sb; and the lowest mode of the waves that double the cell, at q = (1/2, 1/2, 1/2), is 68 cm⁻¹, with 80% of its kinetic energy on Sb and 16% on O (10% on O2). A mode can be low because its atoms are heavy, so these shares needn't show which atom is held most loosely.", "At 600 K its phonons are strongly damped. Heat then also shifts their frequencies, which is left out, and can change the value by a third or more.", "A separate calculation of its harmonic spectrum, by frozen waves, found no imaginary mode at its own wavevectors.", "The remaining notes are on the crystal's structure and ground state.", "The crystal lies 24 meV per atom above another structure of this formula, one from our own calculations in space group P2_1/c, whose strongest bonds, judged by their lengths, form layers."]}, "run_times": {"this_property": ["Drawing of randomly displaced supercells: 1 s on 4 vCPUs (AMD EPYC).", "r²SCAN single point, 180 runs: from 3 s (24 atoms, 9 k-points) to 88 s (40 atoms, 16 k-points) on 4 vCPUs, summing to 49 min.", "r²SCAN single point, 2 runs (9 k-points): 5 s (40 atoms) and 5 s (32 atoms) on 16 vCPUs (AMD EPYC).", "r²SCAN DFPT permittivity and Born charges with their ground state (8 atoms, 144 k-points, further k-points of its own for the field's response): 45 s on 4 vCPUs (Intel Xeon 6975P-C).", "phono3py and FourPhonon, phonon Boltzmann transport with three-phonon scattering and randomly sampled four-phonon processes, after a fit of force constants to given forces (8 atoms, 1,386 three-phonon q-points): 7.0 min on 16 vCPUs (AMD EPYC).", "Together these used 5.2 vCPU-hours."]}}